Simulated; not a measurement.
{"series": "CF3C(O)CCOH*, on the clean faces of conductors", "what_changes": "the face", "about": "These values are gathered from the members' own records, and the series may have further members that aren't given here. A pair of members is compared in the methods that have both. The methods disagree on it if two put it in opposite orders, each by more than any stated margin, and it's otherwise too close to tell if one is within that margin. Signs are counted likewise. A percentage is null where the mean size is within the margin. Agreement between methods doesn't show that they're right.", "quantities": [{"quantity": "the energy of CF3C(O)CCOH(g) → CF3C(O)CCOH*, in eV", "methods_and_checks": ["Plane-wave PAW DFT. rev-vdW-DF2 made the structures and vibrations, from starts that learned potentials proposed, and r²SCAN+rVV10, optB88-vdW and RPBE are single points on those structures. optB88-vdW is close kin to rev-vdW-DF2, so their agreement shows little, and RPBE has no dispersion, so it binds large fragments too weakly. A star marks what is adsorbed. Each fragment is alone in its cell on a clean face, where a film that grows is crowded and rough. Energies are electronic, with no zero-point energy unless they say so. Against 9 binding energies of H, O and small molecules on Ru, Rh and Ir, derived from measurements, the mean absolute error was 0.33 eV (29% of the mean size) in rev-vdW-DF2, 0.49 (43%) in r²SCAN+rVV10, 0.33 (29%) in optB88-vdW and 0.29 (25%) in RPBE. In rev-vdW-DF2, all of them were too strong. RPBE's error is mostly that of NH₃ and two alkanes, which it binds too weakly or not at all. In rev-vdW-DF2, 7 differences between them of over 0.2 eV (0.61 on average) were 25% off, and 100% had the right sign. So rev-vdW-DF2 missed our pass mark (0.2 eV and 25%, with differences under 50% off and 85% right in sign). Trends between faces are barely tested. No measured case had a halogen, a precursor or a large ligand, or was on Mo or a compound."], "members": [{"member": "Ir(211)", "rev-vdW-DF2": -4.36, "r²SCAN+rVV10": -4.97, "optB88-vdW": -4.22, "RPBE": -2.69}, {"member": "Rh(100)", "rev-vdW-DF2": -4.53, "r²SCAN+rVV10": -5.16, "optB88-vdW": -4.43, "RPBE": -2.83}], "agreement": {"margin": 0.05, "all methods but RPBE": {"on_each_member's_sign": {"agree": 2, "disagree": 0}, "on_each_pair's_order": {"agree": 1, "disagree": 0}}, "all methods": {"on_each_member's_sign": {"agree": 2, "disagree": 0}, "on_each_pair's_order": {"agree": 1, "disagree": 0}}, "r²SCAN+rVV10 against rev-vdW-DF2": {"on_each_member's_sign": {"agree": 2, "disagree": 0}, "on_each_pair's_order": {"agree": 1, "disagree": 0}, "mean_difference": -0.62, "mean_absolute_difference_as_percent_of_the_mean_size": 13.9, "mean_absolute_difference_in_changes_between_members_as_percent_of_their_mean_size": 11.8}, "optB88-vdW against rev-vdW-DF2": {"on_each_member's_sign": {"agree": 2, "disagree": 0}, "on_each_pair's_order": {"agree": 1, "disagree": 0}, "mean_difference": 0.12, "mean_absolute_difference_as_percent_of_the_mean_size": 2.7, "mean_absolute_difference_in_changes_between_members_as_percent_of_their_mean_size": 23.5}, "RPBE against rev-vdW-DF2": {"on_each_member's_sign": {"agree": 2, "disagree": 0}, "on_each_pair's_order": {"agree": 1, "disagree": 0}, "mean_difference": 1.69, "mean_absolute_difference_as_percent_of_the_mean_size": 37.9, "mean_absolute_difference_in_changes_between_members_as_percent_of_their_mean_size": 17.6}}}]}